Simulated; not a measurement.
{"material": "amorphous In₅Se₉₅", "family": "infrared chalcogenide glasses", "design": {"base": "Se", "second": "In", "second_percent": 5, "third": null, "third_percent": 0, "fourth": null, "fourth_percent": 0}, "nominal_atomic_percent": {"In": 5.0, "Se": 95.0}, "method": "A learned potential (a NEP) cooled 6 melts of about 99 atoms (starting temperature 1200 K) at 0.7 K/ps, under 0.3 GPa, and another, PET-MAD, annealed them. r²SCAN+rVV10 then relaxed each glass's atoms and volume at 0 K. The melts were cooled under a load, which was chosen to bring six trial glasses near their measured densities. So fast a quench leaves more disorder than a real glass has, and the composition may really crystallise or unmix. VASP then calculated the cells in r²SCAN+rVV10 at one k-point, without spin. A cell counts as relaxed if no force is over 0.15 eV/Å. A learned potential proposes how the ions follow a strain or a field, and directions in which it slides are pinned. That can leave one cell's modulus a fifth too high. The moduli are Voigt's averages, an upper bound. Neighbours are counted within 0.4 Å of the sum of their covalent radii but not across four-membered rings, and their means are over the atoms. The mean bond length averages each kind of bond's median. The formation energy is from the elements' crystals and molecules, whose runs had their own cutoff and k-meshes, with no correction. The electrons' responses are plain r²SCAN's. The spectrum is of independent electrons on a finer mesh, with the empty bands raised by HSE06's shift. Tauc's line is fitted where α is 100,000 to 400,000 per cm. The index is at 1550 nm, from that spectrum alone. The index leaves out the defects' absorption, below the Tauc gap or under 0.25 eV in r²SCAN. A nearly gapless cell's index can be a fifth from the others'.", "check_against_measurements": {"summary": "Against measurements on chalcogenide films and glasses, this method's mean error, and its root-mean-square error in a change, were: density 3% low and 4% (32 cases, and 1 with no value); Young's modulus 14% low and 20% (32 cases); index 7% high and 11% (18 cases); dielectric constant κ 4% high and 24% (8 cases, and 2 with no value); Tauc gap 22% low and 29% (27 cases). Over amorphous materials of all sorts, they were 1% high and 2% for 50 bond lengths, and 1% high and 13% for 53 coordination numbers. Between like materials the Tauc gap did no better than predicting no change. There were too few cases to judge dielectric constant κ. No formation energy or thermal conductivity was compared.", "properties": {"density": {"bar": "met", "least_change_taken_as_resolved": "10%"}, "Young's modulus": {"bar": "missed, with an error in a change of 20%, against a bar of 13% and 44% for predicting no change", "least_change_taken_as_resolved": "22%"}, "refractive index": {"bar": "missed, with an error in a change of 11%, against a bar of 3.5% and 22% for predicting no change", "least_change_taken_as_resolved": "13%"}, "mean bond length": {"bar": "missed, with an error in a change of 2.7% among films, against a bar of 2% and 22% for predicting no change", "least_change_taken_as_resolved": "4%"}, "mean coordination number": {"bar": "missed, with an error in a change of 13% (15% among films), against a bar of 10% and 69% for predicting no change", "least_change_taken_as_resolved": "17%"}}, "failed": {"Tauc gap, between like materials": "an error in a change of 29%, against a bar of 9% and 24% for predicting no change"}}, "remarks": ["Tauc's line is fitted to the cells' mean r²SCAN spectrum of independent electrons, raised by that much, where α is 100,000 to 400,000 cm⁻¹."], "density_g_per_cm3": {"mean": 4.35, "standard_error": 0.043, "cells": 6}, "youngs_modulus_gpa": {"mean": 12.734, "standard_error": 0.38, "cells": 6}, "refractive_index": {"mean": 2.709, "standard_error": 0.041, "cells": 4}, "tauc_gap_ev": {"mean": 1.354, "standard_error": 0.06, "cells": 4}, "mean_coordination": {"mean": 2.168, "standard_error": 0.024, "cells": 6}, "mean_bond_length_angstrom": {"mean": 2.417, "standard_error": 0.008, "cells": 6}, "formation_energy_ev_per_atom": {"mean": 0.022, "standard_error": 0.007, "cells": 6}, "reuss_lower_bound_on_youngs_modulus_gpa": 11.533, "neighbours": {"In": {"Se": {"number": 4.333, "median_distance_angstrom": 2.657}}, "Se": {"In": {"number": 0.23, "median_distance_angstrom": 2.657}, "Se": {"number": 1.823, "median_distance_angstrom": 2.357}}}, "spectrum": {"note": "Near and below the gap it includes the defect states that so fast a quench leaves.", "photon_energy_ev": [0.4, 0.9, 1.4, 1.9, 2.4, 2.9, 3.4, 3.9, 4.4], "epsilon_2": [0.0, 3.565, 0.809, 1.698, 4.742, 6.778, 7.911, 8.089, 7.559]}, "notes_on_the_results": {"remarks": ["Cell 1 gave no response to a field. Its gap in r²SCAN is under 0.25 eV, which is too narrow for a finite field.", "Cell 2 gave no response to a field. Its gap in r²SCAN is under 0.25 eV, which is too narrow for a finite field.", "Cell 3 gave no response to a field. Its gap in r²SCAN is under 0.25 eV, which is too narrow for a finite field.", "Cell 4 gave no response to a field. Its gap in r²SCAN is under 0.25 eV, which is too narrow for a finite field.", "HSE06's highest filled and lowest empty levels at Γ, which may be a defect's, lie 0.24, 0.26, 0.28, 0.17 eV apart in the cells. It puts the six levels on each side of the gap 0.48 eV further apart, on average, than r²SCAN does.", "The cells' own indices are 2.608, 2.808, 2.690, 2.724, and those cells' mean density is 4.346 g/cm³."]}, "run_times": ["melt and quench on a learned NEP in LAMMPS, and an anneal on PET-MAD-S 1.6, 6 runs (97 to 101 atoms): 632 to 754 s each on 4 vCPUs (Intel Xeon).", "r²SCAN+rVV10 relaxation in VASP, 6 runs (97 to 101 atoms): 517 to 2,934 s each on 16 vCPUs (AMD EPYC, Intel Xeon).", "a step, with no result, 4 runs: 78 to 131 s each on 16 vCPUs (AMD EPYC, Intel Xeon).", "r²SCAN+rVV10 elastic constants in VASP, 6 runs (97 to 101 atoms): 697 to 1,843 s each on 16 vCPUs (AMD EPYC, Intel Xeon).", "HSE06 levels in VASP, 4 runs (97 to 101 atoms): 195 to 1,362 s each on 16 vCPUs (AMD EPYC, Intel Xeon).", "r²SCAN optical spectrum in VASP, 4 runs (97 to 101 atoms): 491 to 1,250 s each on 16 vCPUs (AMD EPYC, Intel Xeon)."]}